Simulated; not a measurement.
{"formula": "Cr2VO5", "space_group": "I4_1/amd", "property": "lattice thermal conductivity", "of": {"temperature_K": 600}, "method": {"name": "the phonons' Boltzmann equation with three-phonon, four-phonon and isotope scattering but none by spins, and wave-like tunnelling between branches, on forces from r²SCAN+U", "program": "The DFT code, phono3py 4.13 and FourPhonon 1.3, with our own scripts for the force constants", "known_error": "In our test of r²SCAN near 300 K on 44 crystals that are bonded in three dimensions, it lay typically 13% above single crystals' measured values and 50% above polycrystals', and one in ten was off by a factor of 2. None of those was a metal or a magnet, or held hydrogen."}, "notes": ["The crystal is taken as perfectly ordered, and any mixing of its elements on one kind of site, as in a solid solution, would usually lower the conductivity, and greatly if their masses differ widely.", "The conductivity is a mean over directions, for the perfect lattice as it is at 0 K, whether or not that survives to this temperature.", "The force constants were fitted to the forces in 68 randomly displaced supercells, with Born charges found by perturbation theory with PBEsol+U, on the crystal as relaxed in that, with a U of 2.8 eV on Cr and 2.4 eV on V.", "The forces are those of the ferromagnetic state that was calculated, at 0 K. Heat that the spins carry is left out, and so is their scattering of phonons. That scattering would lower the lattice's part, above all where the spins are disordered. In our test at 300 K, MnF₂, MnO and MnTe, and NiO and Fe₂O₃ with a U, came out at 0.7 to 1.4 times their measured conductivities, but Cr₂O₃ at 3.4 times.", "The strongest bonds set the cubic forces' share, which says little of a loosely held atom.", "The carriers' medians are weighted by the heat that each mode carries, and that of the free path needn't be the product of the other two. These medians follow whichever modes still carry the heat, so more scattering can raise them.", "The carriers' speed along a direction is only its part that way, and the figures that name no direction are of the mean.", "Branches are counted from the lowest at each wavevector.", "The phonons' mesh has 486 wavevectors, and a listed mode's share of the heat is that of all its equivalent wavevectors together. The modes nearest Γ also stand for the longer waves that the mesh misses, so their shares, and those of the lowest frequencies, depend on the mesh.", "Tunnelling between branches is in the conductivity, and is left out of the shares of the heat and of the medians.", "An element's sites are numbered in the order in which the structure lists them.", "The heat capacity and the diffusivity too are the vibrations' alone.", "Wavevectors q are in the reciprocal axes of the conventional cell.", "The remaining notes are on the crystal's structure and ground state.", "In our tests on oxides, the gap in r²SCAN with a U missed measured ones by 0.5 eV on average, and was about as often too wide as too narrow.", "r²SCAN+U can choose the wrong magnetic order, or give one to a crystal that really has none."], "caution": "The crystal's structure or ground state is in some doubt; see the notes after the results.", "values": {"conductivity_W_per_m_K": 7.2, "conductivity_by_axis_W_per_m_K": {"a": 9.1, "b": 9.1, "c": 3.4}, "isotopically_pure_conductivity_W_per_m_K": 7.2, "conductivity_in_100_nm_grains_W_per_m_K": 5.8, "conductivity_by_axis_within_one_100_nm_grain_W_per_m_K": {"a": 7.4, "b": 7.4, "c": 2.6}, "frequency_below_which_heat_is_carried_in_100_nm_grains_cm-1": {"50%": 125, "90%": 322}, "percent_of_heat_by_the_lowest_three_branches_in_100_nm_grains": 53, "lattice_thermal_diffusivity_mm2_per_s": 2.3, "isochoric_heat_capacity_MJ_per_m3_K": 3.18, "heat_carriers": {"median_free_path_nm": 12, "median_speed_km_per_s": 3.9, "median_lifetime_ps": 3.2, "percent_of_heat_capacity_that_carries_half_the_heat": 1.7}, "heat_carriers_along_the_best_direction": {"median_speed_km_per_s": 3.2, "median_lifetime_ps": 2.8, "percent_of_heat_capacity_that_carries_half_the_heat": 1.3}, "heat_carriers_along_the_worst_direction": {"median_speed_km_per_s": 2.8, "median_lifetime_ps": 5.5, "percent_of_heat_capacity_that_carries_half_the_heat": 0.24}, "frequency_below_which_heat_is_carried_cm-1": {"50%": 105, "90%": 297}, "percent_of_heat_by_frequency_cm-1": {"0 to 50": 16, "50 to 100": 32, "100 to 150": 22, "150 to 200": 10, "200 to 250": 8, "250 to 300": 3, "300 to 350": 3, "350 to 400": 2, "over 400": 4}, "percent_of_heat_by_branch": {"1": 20, "2": 26, "3": 16, "4": 6, "5": 6, "6": 2, "7 to 48": 26}, "modes_that_carry_the_most_heat": [{"branch": 3, "at": "q = (1/9, 0, 0)", "equivalent_wavevectors": 4, "frequency_cm-1": 62, "speed_km_per_s": 9.0, "lifetime_ps": 12, "percent_of_heat": 4.6}, {"branch": 1, "at": "q = (1/9, 0, 0)", "equivalent_wavevectors": 4, "frequency_cm-1": 27, "speed_km_per_s": 4.0, "lifetime_ps": 58, "percent_of_heat": 4.2}, {"branch": 2, "at": "q = (1/9, 0, 0)", "equivalent_wavevectors": 4, "frequency_cm-1": 28, "speed_km_per_s": 4.1, "lifetime_ps": 37, "percent_of_heat": 2.8}, {"branch": 2, "at": "q = (1/9, 1/9, 0)", "equivalent_wavevectors": 4, "frequency_cm-1": 46, "speed_km_per_s": 4.8, "lifetime_ps": 25, "percent_of_heat": 2.3}, {"branch": 3, "at": "q = (1/9, 0, 1/3)", "equivalent_wavevectors": 8, "frequency_cm-1": 85, "speed_km_per_s": 7.5, "lifetime_ps": 3.9, "percent_of_heat": 2.1}, {"branch": 2, "at": "q = (1/9, 0, 1/3)", "equivalent_wavevectors": 8, "frequency_cm-1": 47, "speed_km_per_s": 4.1, "lifetime_ps": 13, "percent_of_heat": 2.1}, {"branch": 1, "at": "q = (1/9, 0, 1/3)", "equivalent_wavevectors": 8, "frequency_cm-1": 43, "speed_km_per_s": 3.5, "lifetime_ps": 17, "percent_of_heat": 2.0}, {"branch": 3, "at": "q = (1/9, 1/9, 0)", "equivalent_wavevectors": 4, "frequency_cm-1": 83, "speed_km_per_s": 8.4, "lifetime_ps": 7.1, "percent_of_heat": 2.0}], "heat_capacity_weighted_anharmonic_linewidth_percent_of_frequency": 3.4, "cubic_forces_at_classical_thermal_displacements_percent_of_harmonic": 20, "four_phonon_percent_of_heat_carrying_phonons_scattering": 12, "tunnelling_percent_of_conductivity": 12}, "structure": {"origin_choice": 2, "cell": {"a": 5.506, "c": 12.516}, "sites": [["Cr", "8c", 0, 0, 1], ["V", "4b", 0, 0.25, 0.375], ["O", "4a", 0, 0.75, 0.125], ["O", "16h", 0, 0.0191, 0.7013]], "relaxed_in": "r²SCAN+U (U = 1 eV on Cr and 1 eV on V)", "starting_structure": "a calculated one from the Alexandria database"}, "ground_state": {"method": "r²SCAN+U", "program": "dft", "energy_above_hull_meV_per_atom": 84, "magnetic_order": "ferromagnetic"}, "notes_on_the_results": {"notes": ["The conductivity would be 13% higher without four-phonon scattering, and unchanged in the relaxation-time approximation.", "Our own correction for the longest sound waves, which phono3py's mesh samples poorly, gives 10% of the conductivity.", "The grains' walls are taken to scatter every phonon. The conductivity in grains includes 0.86 W/(m K) of tunnelling, which was calculated again with the walls' scattering added to the modes' widths. The values by axis within one grain include tunnelling.", "Tunnelling isn't calculated again for the mean values without four-phonon scattering and with one isotope of each element, but is held at 0.86 W/(m K).", "By the fitted force constants, the lowest optical mode at Γ is 110 cm⁻¹, moving the atoms mostly perpendicular to c, with 54% of its kinetic energy on Cr and 38% on O (38% on O2); and the lowest mode of the waves that double the cell, at the zone-boundary point q = (0, 0, 1), is 82 cm⁻¹, moving the atoms mostly perpendicular to c, with 36% of its kinetic energy on Cr, 35% on O (33% on O2) and 28% on V. A mode can be low because its atoms are heavy, so these shares needn't show which atom is held most loosely.", "A separate calculation of its harmonic spectrum, by frozen waves, found no imaginary mode at its own wavevectors.", "The remaining notes are on the crystal's structure and ground state.", "The gap depends on the magnetic order: on the k-points of the final runs in r²SCAN+U, an order with opposed spins at +12.9 meV per Cr or V atom has a gap about 0.4 eV wider than the given order's."]}, "run_times": {"this_property": ["Drawing of randomly displaced supercells: 1 s on 4 vCPUs (AMD EPYC).", "r²SCAN+U single point, 72 runs (spin-polarised): from 11 s (48 atoms, 9 k-points) to 3.1 min (64 atoms, 12 k-points) on 16 vCPUs, summing to 59 min.", "PBEsol+U single point, 6 runs (16 atoms, spin-polarised): from 5 s (32 k-points, light settings) to 29 s (200 k-points) on 4 vCPUs (Intel Xeon), summing to 95 s.", "PBEsol+U search for the lowest filling of the orbitals, 2 runs (16 atoms, 16 k-points, spin-polarised, light settings): 4 to 51 s each on 4 vCPUs (Intel Xeon).", "PBEsol+U relaxation (16 atoms, 147 k-points, spin-polarised, 5 steps): 6 s on 16 vCPUs (AMD EPYC).", "PBEsol+U single point with band energies (16 atoms, 200 k-points, bands at 70 k-points, spin-polarised): 11 s on 16 vCPUs (Intel Xeon).", "PBEsol+U single point with band energies (16 atoms, 200 k-points, bands at 10 k-points, spin-polarised): 19 s on 4 vCPUs (Intel Xeon).", "PBEsol+U DFPT permittivity and Born charges with their ground state (16 atoms, 200 k-points, further k-points of its own for the field's response, spin-polarised): 33 s on 16 vCPUs (AMD EPYC).", "phono3py and FourPhonon, phonon Boltzmann transport with three-phonon scattering and randomly sampled four-phonon processes, after a fit of force constants to given forces (16 atoms, 486 three-phonon q-points): 2.8 min on 16 vCPUs (Intel Xeon).", "Together these used 17 vCPU-hours."]}}